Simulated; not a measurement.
{"formula": "ZnAl2Te4", "space_group": "I-4", "property": "doping limits", "method": {"name": "r²SCAN+rVV10 supercells of the charged native defects, at one k-point, corrected for their size, and set against HSE06's band edges", "program": "VASP 6.6.1, with our DFT code for the band edges and the permittivity, and pydefect 0.10.1 for the correction", "known_error": "Where two crystals' limits differed by 0.75 eV or more, the one with the lower value had reached the higher measured carrier density in 26 of 26 p-type pairs, mostly against three oxides, and 36 of 47 n-type ones, and in wide gaps the limits can be too hopeful by 0.7 eV or more."}, "notes": ["The limits are from vacancies of Zn, Al and Te; interstitial Zn, Al and Te; the antisites Te on Zn, Te on Al, Zn on Te, Al on Te, Al on Zn and Zn on Al. Net charges are in brackets, with any spin. With its electrons paired, each is taken at its usual charges, or, if it has none, at growing charges of both signs, up to one that is too great for it, and beyond 4 only as far as its ions' full charges lead. Unpaired electrons are tried where one of those states has a level for them. A listed state needn't be the defect's stable one anywhere in the gap, and at a high charge may include carriers that the host traps beside it. The supercell has 56 atoms, and its images lie 12.0 Å apart. There, at one mean-value k-point, away from Γ, VASP relaxed 57 defect structures with PBEsol, and then, with r²SCAN+rVV10, each defect's best at each charge that it held. A relaxation stops, often at its first step in the second functional, once it is predicted to gain under 4 meV more in the first or 8 meV in the second, and that gain is counted. One that runs out of steps may have up to 50 meV left. The size correction (after Kumagai and Oba) uses a static permittivity of 9.6 to 9.8 by axis.", "A limit is the Fermi level at which the first of these native defects costs nothing, and says nothing of whether a dopant dissolves or is shallow.", "The remaining notes are on the crystal's structure and ground state.", "The gap in r²SCAN+rVV10 is typically 20 to 30% too narrow, by our tests.", "With spin–orbit coupling a gap in r²SCAN+rVV10 is usually too narrow, so it needn't be nearer the real one than the gap without."], "values": {"host_band_gap_eV": 2.44, "p_type_limit_above_valence_band_eV": 0.5, "n_type_limit_below_conduction_band_eV": 0.59, "growth_for_these_limits": "the best for each doping"}, "structure": {"cell": {"a": 6, "c": 11.829}, "sites": [["Zn", "2a", 0, 0, 0], ["Al", "2b", 0, 0, 0.5], ["Al", "2c", 0, 0.5, 0.25], ["Te", "8g", 0.2349, 0.2617, 0.6328]], "relaxed_in": "r²SCAN+rVV10", "starting_structure": "a calculated one from the Materials Project"}, "ground_state": {"method": "r²SCAN+rVV10", "program": "our DFT code", "energy_above_hull_meV_per_atom": 0, "magnetic_order": "none"}, "notes_on_the_results": {"notes": ["Aligned by the mean electrostatic potential, HSE06's valence-band top lies 0.26 eV below r²SCAN+rVV10's, and its conduction-band bottom 0.15 eV above r²SCAN+rVV10's, whose gap is 2.04 eV with the supercell's settings. These values leave out spin–orbit coupling, which narrows the ground state's gap by 0.27 eV. The chemical potentials are bounded by the crystal's competing phases, calculated in our DFT code with r²SCAN+rVV10 at 0 K. Any lower form of its own formula is ignored.", "p-type limit: 0.50 eV, counted from the valence-band top into the gap. With the Fermi level there, Al on Zn (+) costs nothing. This is in the growth that favours p-type doping most, with chemical potentials, counted from the elements at 0 K, of −1.07 eV for Zn, −1.40 eV for Al and 0.00 eV for Te, in equilibrium with elemental Te and solid ZnTe from the Materials Project.", "In that growth, with the Fermi level at the valence-band top, the formation energies, in the order in which the donors would pin it, are −0.50 eV for Al on Zn (+), −0.62 eV for interstitial Zn (2+), −0.08 eV for interstitial Al (3+), 0.67 eV for Te on Zn (2+), 0.93 eV for Te on Al (2+, spin 1/2), 1.40 eV for interstitial Al (2+, spin 1/2), 0.72 eV for Te on Al (+), 0.86 eV for Te on Zn (+, spin 1/2), 1.75 eV for the Te vacancy (2+), 3.09 eV for Al on Te (3+), 2.81 eV for Zn on Te (2+), 3.43 eV for Al on Te (2+, spin 1/2), 3.09 eV for the Te vacancy (+, spin 1/2), 3.28 eV for Zn on Te (+, spin 1/2) and 3.75 eV for Al on Te (+). Where a defect costs more at a greater charge, by these energies it never takes that charge with the Fermi level in the gap. Al on Zn (+) has 4 Te at 2.66 Å, where Zn had 4 Te at 2.65 Å.", "n-type limit: 0.59 eV, counted from the conduction-band bottom into the gap. With the Fermi level there, the Zn vacancy (2−) and Zn on Al (−) cost nothing. This is in the growth that favours n-type doping most, with chemical potentials, counted from the elements at 0 K, of −0.32 eV for Zn, 0.00 eV for Al and −0.89 eV for Te, in equilibrium with elemental Al.", "In that growth, with the Fermi level at the conduction-band bottom, the formation energies, in the order in which the acceptors would pin it, are −1.18 eV for the Zn vacancy (2−), −0.59 eV for Zn on Al (−), −0.41 eV for the Al vacancy (3−), 0.48 eV for the Al vacancy (2−, spin 1/2), 0.84 eV for the Te vacancy (2−), 1.36 eV for the Te vacancy (3−, spin 1/2), 1.49 eV for Al on Te (3−), 1.13 eV for Al on Te (2−, spin 1/2), 0.60 eV for the Zn vacancy (−, spin 1/2), 2.45 eV for Zn on Te (4−), 1.24 eV for Zn on Te (2−), 2.10 eV for Zn on Te (3−, spin 1/2), 1.07 eV for Al on Te (−), 2.88 eV for interstitial Te (2−), 1.52 eV for the Te vacancy (−, spin 1/2), 1.59 eV for Zn on Te (−, spin 1/2) and 3.11 eV for interstitial Te (−, spin 1/2). Where a defect costs more at a greater charge, by these energies it never takes that charge with the Fermi level in the gap. Around the Zn vacancy (2−), its 4 nearest Te (at first 2.65 Å away) move about 0.15 Å inwards.", "HSE06 often falls short in a gap this wide. DD-RSH-CAM, a hybrid whose exact exchange follows the crystal's screening in r²SCAN, puts the band edges 2.7 eV apart, by our DFT code and without spin–orbit coupling. With its edges in place of HSE06's, the same defects would give a p-type limit of 0.58 eV and an n-type limit of 0.76 eV. In our tests on four oxides and nitrides, published n-type limits lay within about 0.2 eV of DD-RSH-CAM's, and three p-type ones between the two hybrids'.", "Te on Zn (4+), Te on Zn (3+), Te on Al (3+), Zn on Te (4+), Zn on Te (3+), Al on Te (5+) and Al on Te (4+) are left out, since each doesn't hold that charge here, and takes electrons from the valence band or from distant atoms. Whether a defect holds a charge was tested only in PBEsol or r²SCAN, so a state that is left out might be held with the Fermi level between r²SCAN's band edge and HSE06's. A hole or an electron in a wide orbital that is made of a band's own states is taken to move with that band's edge from r²SCAN to HSE06. The formation energies above include that change, which is 0.26 eV for Te on Al (2+, spin 1/2) and 0.26 eV for the Zn vacancy (−, spin 1/2)."]}, "run_times": {"this_property": ["Our DFT code, r²SCAN single point, 2 runs (7 atoms): 8 s (4×4×4 k-mesh) and 13 s (200 k-points) on 4 vCPUs (AMD EPYC).", "Our DFT code, r²SCAN single point with band energies, 3 runs (7 atoms): from 8 s (5×5×5 k-mesh, bands at 4 k-points) to 15 s (4×4×4 k-mesh, bands at 62 k-points) on 4 vCPUs (AMD EPYC), summing to 37 s.", "Our DFT code, HSE06 single point with band energies (7 atoms, 4×4×4 k-mesh, bands at 2 k-points): 48 s on 16 vCPUs (AMD EPYC).", "Our DFT code, r²SCAN DFPT Γ-point phonons, permittivity and Born charges with their ground state (7 atoms, 75 k-points, 7×7×7 k-mesh for the density and further k-points of its own for the field's response): 44 s on 16 vCPUs (AMD EPYC).", "pydefect, finite-size charge corrections, 89 runs: 2 to 3 s each on 4 vCPUs, summing to 3.8 min.", "Our DFT code, r²SCAN DFPT permittivity and Born charges with their ground state (7 atoms, 75 k-points, 7×7×7 k-mesh for the density and further k-points of its own for the field's response): 25 s on 16 vCPUs (AMD EPYC).", "Our DFT code, RPA@r²SCAN dielectric matrix at one q-point with its ground state (7 atoms, 4 k-points, 888 empty bands, 150 eV screening cutoff): 17 s on 16 vCPUs (AMD EPYC).", "Our DFT code, DD-RSH-CAM single point (7 atoms, 4×4×4 k-mesh): 52 s on 16 vCPUs (AMD EPYC).", "Our DFT code, DD-RSH-CAM's screened stand-in single point with band energies (7 atoms, 4×4×4 k-mesh, bands at 2 k-points): 67 s on 16 vCPUs (AMD EPYC).", "Its runs, timed or not, include those on the perfect crystal, and any on an element, but not those behind its hull of competing phases."]}}